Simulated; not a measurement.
{"formula": "MgAl2Se4", "space_group": "I-4", "property": "refractive index and optical absorption", "method": {"name": "r²SCAN+rVV10 by independent particles, moved to HSE06's gap, without excitons, local fields, phonons or spin–orbit coupling", "program": "dft", "known_error": "In our tests on 54 crystals with direct gaps over 1.2 eV, it missed the refractive index measured below the gap by 3% on average, while Abbe numbers were about a quarter too high, and absorption near the edge was often only half the measured."}, "notes": ["The onsets share the error of HSE06's gap. In our tests on 150 semiconductors to which it gave 1 to 4 eV, HSE06 missed the measured gap by 0.3 eV on average, and was up to about 1 eV too narrow in ionic ones.", "The remaining notes are on the crystal's structure and ground state.", "The gap in r²SCAN+rVV10 is typically 20 to 30% too narrow, by our tests."], "caution": "Some of these results are doubtful; see the notes after them.", "structure": {"cell": {"a": 5.733, "c": 10.701}, "sites": [["Mg", "2a", 0, 0, 0], ["Al", "2b", 0, 0, 0.5], ["Al", "2c", 0, 0.5, 0.25], ["Se", "8g", 0.2341, 0.2389, 0.6343]], "relaxed_in": "r²SCAN+rVV10", "starting_structure": "a calculated one from the Alexandria database"}, "values": {"refractive_index_at_long_wavelengths": 2.26, "electronic_permittivity": 5.13, "refractive_index_at_589_nm": 2.36, "refractive_index_at_589_nm_by_polarisation": {"across c": 2.36, "along c": 2.37}, "birefringence_at_long_wavelengths": 0.008, "birefringence_at_589_nm": 0.013, "abbe_number": 18, "onset_of_direct_absorption_at_1_per_μm_eV": 3.85, "onset_above_band_gap_eV": 0.07, "onset_of_direct_absorption_at_10_per_μm_eV": 4.52, "direct_absorption_at_589_nm_per_μm": 0, "efficiency_of_an_ideal_solar_cell_0.5_μm_thick_by_direct_absorption_percent": 0.2}, "ground_state": {"method": "r²SCAN+rVV10", "program": "dft", "energy_above_hull_meV_per_atom": 0, "magnetic_order": "none"}, "notes_on_the_results": {"notes": ["Every transition is moved up by 0.43 eV, which makes the least direct gap 3.78 eV, as in HSE06. That is also its band gap.", "The transition across r²SCAN+rVV10's least direct gap, at Γ, is forbidden or nearly so: its Kane energy 2|p|²/m is under 0.01 eV. The first transition at that point whose mean Kane energy is 1 eV or more lies 0.07 eV higher.", "The polarisations' onsets lie close together: their spread, from where one reaches 1 per μm to where all do, is 0.04 eV.", "Up to 11 eV, the mean ε₂, smoothed by 0.1 eV, has a peak of 12 at 6.5 eV.", "Spin–orbit coupling, which is left out, narrows the least direct gap by 0.13 eV, and may move the onsets by as much."]}, "run_times": {"this_property": ["HSE06 single point with band energies (7 atoms, 32 k-points, bands at 5 k-points): 20 s on 16 vCPUs (AMD EPYC).", "r²SCAN+rVV10 single point with independent-particle optics, 2 runs (7 atoms, 5×5×5 k-mesh): 26 s (1 k-point for the optics, 15 empty bands) and 99 s (33 empty bands, k·p interpolation between the k-points) on 4 vCPUs (AMD EPYC).", "Together these used 14 vCPU-minutes."]}}